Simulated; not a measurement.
{"material": "amorphous Zn₀.₉Y₀.₁O₁.₀₅ on 4H-SiC", "family": "amorphous insulators on GaN and silicon carbide", "design": {"channel": "4H-SiC", "host": "Zn", "guest": "Y", "share": 0.1, "nitrogen": 0}, "what": "one periodic stack of amorphous Zn₀.₉Y₀.₁O₁.₀₅ and 4H-SiC(0001), with two interfaces", "formula": "Y6Zn55C120H24O76Si120", "method": "Quenched from the melt with the learned potential PET-MAD, and partly relaxed in r²SCAN with the channel's inner planes held. The barriers use this stack's line-up, HSE06 edges for the channel, and dielectric-dependent PBE0 edges for the vibrating glass. The channel is two mirrored halves, whose backs are capped with hydrogen and face each other across a gap.", "check_against_measurements": {"summary": "Barriers for holes were compared with 18 photoemission values from three groups, mostly of simple oxides on GaN. A change of insulator within one group's values was 0.63 eV off, against 1.03 eV for predicting no change, but among the metal oxides alone it was hardly better than predicting no change. Barriers for electrons failed the same check (1.6 eV off, no better than no change), and oxynitrides, the interface's own dipole and the other properties are unchecked.", "properties": {"barrier for holes": {"bar": "missed, with an error in a change of 0.63 eV, where 0.5 was allowed and predicting no change gives 1.03", "least_change_taken_as_resolved": "0.65 eV"}}, "failed": {"barrier for electrons": "an error in a change of 1.63 eV, against a bar of 0.50 and 1.60 for predicting no change"}}, "known_limit": "Against 12 measured cases on GaN and SiC, ten of this method's conduction edges were within about 0.8 eV, as often high as low. MgO's was about 3 eV too low, and that of an oxide of Al and Ti 1.5 eV too high. So a change in the barrier for electrons between insulators was no better than predicting none.", "caveats": ["By our own rule, a cell is partly crystallised if its cations' strongest Bragg peak is over half a perfect crystal's. Glassy ones have 0.15 to 0.4 of it, and some lie between.", "The hybrid's gaps of these glasses can miss those of real films by about 2 eV either way. Silica's is 9.9 eV against a measured 8.9 (Afanas'ev and Stesmans, 2000), and MgO's barriers on GaN are 2.3 eV for holes and 0.1 for electrons, against a measured 1.2 and 2.8 (Supardan and colleagues, 2019)."], "quench_ps": 13.8, "partly_crystallised": false, "strongest_bragg_peak_of_the_cations": 0.282, "barriers_ev": {"electrons": -1.447, "holes": 1.522}, "r2scan_gap_at_one_k_point_ev": 1.599, "largest_force_left_ev_angstrom": 0.064, "structure_from_learned_potential": {"lattice_angstrom": [[9.228, 5.328, 0.0], [-9.228, 5.328, 0.0], [0.0, 0.0, 47.732]], "sites_fractional": [["Si", 0.0027, 0.5034, 0.5749], ["Si", 0.1676, 0.8377, 0.5739], ["Si", 0.0014, 0.0033, 0.5746], ["Si", 0.168, 0.3353, 0.5753], ["Si", 0.3342, 0.6683, 0.5748], ["Si", 0.3386, 0.1706, 0.5748], ["Si", 0.5016, 0.5007, 0.5739], ["Si", 0.6679, 0.8361, 0.5734], ["Si", 0.5004, 0.9999, 0.5744], ["Si", 0.6703, 0.336, 0.5746], ["Si", 0.8365, 0.6698, 0.5736], ["Si", 0.8345, 0.1688, 0.5745], ["C", 0.1684, 0.6691, 0.5614], ["C", 0.3355, 0.0028, 0.5611], ["C", 0.169, 0.1694, 0.5618], ["C", 0.334, 0.501, 0.5617], ["C", 0.4999, 0.8333, 0.5609], ["C", 0.5041, 0.336, 0.5609], ["C", 0.6682, 0.6683, 0.561], ["C", 0.8351, 0.003, 0.5611], ["C", 0.6681, 0.1683, 0.5613], ["C", 0.8363, 0.5024, 0.5613], ["C", 0.0009, 0.8371, 0.5607], ["C", 0.0019, 0.3357, 0.5617], ["Si", 0.1669, 0.6669, 0.5217], ["Si", 0.3337, 0.0006, 0.5216], ["Si", 0.167, 0.1671, 0.5219], ["Si", 0.3331, 0.5, 0.5217], ["Si", 0.4996, 0.8331, 0.5214], ["Si", 0.5007, 0.3336, 0.5215], ["Si", 0.6668, 0.6668, 0.5214], ["Si", 0.8337, 0.0007, 0.5215], ["Si", 0.6668, 0.1669, 0.5217], ["Si", 0.8338, 0.5002, 0.5216], ["Si", 0.0001, 0.8342, 0.5214], ["Si", 0.0004, 0.3337, 0.5218], ["C", 0.1667, 0.5, 0.5083], ["C", 0.3333, 0.8333, 0.5083], ["C", 0.1667, 1.0, 0.5083], ["C", 0.3333, 0.3333, 0.5083], ["C", 0.5, 0.6667, 0.5083], ["C", 0.5, 0.1667, 0.5083], ["C", 0.6667, 0.5, 0.5083], ["C", 0.8333, 0.8333, 0.5083], ["C", 0.6667, 1.0, 0.5083], ["C", 0.8333, 0.3333, 0.5083], ["C", 0.0, 0.6667, 0.5083], ["C", 0.0, 0.1667, 0.5083], ["Si", 0.1667, 0.5, 0.4686], ["Si", 0.3333, 0.8333, 0.4686], ["Si", 0.1667, 1.0, 0.4686], ["Si", 0.3333, 0.3333, 0.4686], ["Si", 0.5, 0.6667, 0.4686], ["Si", 0.5, 0.1667, 0.4686], ["Si", 0.6667, 0.5, 0.4686], ["Si", 0.8333, 0.8333, 0.4686], ["Si", 0.6667, 1.0, 0.4686], ["Si", 0.8333, 0.3333, 0.4686], ["Si", 0.0, 0.6667, 0.4686], ["Si", 0.0, 0.1667, 0.4686], ["C", 0.1667, 0.6667, 0.4554], ["C", 0.3333, 0.0, 0.4554], ["C", 0.1667, 0.1667, 0.4554], ["C", 0.3333, 0.5, 0.4554], ["C", 0.5, 0.8333, 0.4554], ["C", 0.5, 0.3333, 0.4554], ["C", 0.6667, 0.6667, 0.4554], ["C", 0.8333, 0.0, 0.4554], ["C", 0.6667, 0.1667, 0.4554], ["C", 0.8333, 0.5, 0.4554], ["C", 0.0, 0.8333, 0.4554], ["C", 0.0, 0.3333, 0.4554], ["Si", 0.1667, 0.6667, 0.4159], ["Si", 0.3333, 0.0, 0.4159], ["Si", 0.1667, 0.1667, 0.4159], ["Si", 0.3333, 0.5, 0.4159], ["Si", 0.5, 0.8333, 0.4159], ["Si", 0.5, 0.3333, 0.4159], ["Si", 0.6667, 0.6667, 0.4159], ["Si", 0.8333, 0.0, 0.4159], ["Si", 0.6667, 0.1667, 0.4159], ["Si", 0.8333, 0.5, 0.4159], ["Si", 0.0, 0.8333, 0.4159], ["Si", 0.0, 0.3333, 0.4159], ["C", 1.0, 0.5, 0.4028], ["C", 0.1667, 0.8333, 0.4028], ["C", 0.0, 0.0, 0.4028], ["C", 0.1667, 0.3333, 0.4028], ["C", 0.3333, 0.6667, 0.4028], ["C", 0.3333, 0.1667, 0.4028], ["C", 0.5, 0.5, 0.4028], ["C", 0.6667, 0.8333, 0.4028], ["C", 0.5, 1.0, 0.4028], ["C", 0.6667, 0.3333, 0.4028], ["C", 0.8333, 0.6667, 0.4028], ["C", 0.8333, 0.1667, 0.4028], ["Si", 1.0, 0.5, 0.3631], ["Si", 0.1667, 0.8333, 0.3631], ["Si", 0.0, 0.0, 0.3631], ["Si", 0.1667, 0.3333, 0.3631], ["Si", 0.3333, 0.6667, 0.3631], ["Si", 0.3333, 0.1667, 0.3631], ["Si", 0.5, 0.5, 0.3631], ["Si", 0.6667, 0.8333, 0.3631], ["Si", 0.5, 1.0, 0.3631], ["Si", 0.6667, 0.3333, 0.3631], ["Si", 0.8333, 0.6667, 0.3631], ["Si", 0.8333, 0.1667, 0.3631], ["C", 0.1667, 0.6667, 0.3499], ["C", 0.3333, 0.0, 0.3499], ["C", 0.1667, 0.1667, 0.3499], ["C", 0.3333, 0.5, 0.3499], ["C", 0.5, 0.8333, 0.3499], ["C", 0.5, 0.3333, 0.3499], ["C", 0.6667, 0.6667, 0.3499], ["C", 0.8333, 0.0, 0.3499], ["C", 0.6667, 0.1667, 0.3499], ["C", 0.8333, 0.5, 0.3499], ["C", 0.0, 0.8333, 0.3499], ["C", 0.0, 0.3333, 0.3499], ["H", 0.1667, 0.6667, 0.3275], ["H", 0.3333, 0.0, 0.3275], ["H", 0.1667, 0.1667, 0.3275], ["H", 0.3333, 0.5, 0.3275], ["H", 0.5, 0.8333, 0.3275], ["H", 0.5, 0.3333, 0.3275], ["H", 0.6667, 0.6667, 0.3275], ["H", 0.8333, 0.0, 0.3275], ["H", 0.6667, 0.1667, 0.3275], ["H", 0.8333, 0.5, 0.3275], ["H", 0.0, 0.8333, 0.3275], ["H", 0.0, 0.3333, 0.3275], ["Si", 0.0011, 0.5025, 0.9995], ["Si", 0.1668, 0.8391, 0.0], ["Si", 0.0003, 0.0027, 0.0017], ["Si", 0.1676, 0.3349, 0.9993], ["Si", 0.3319, 0.6692, 0.9993], ["Si", 0.3342, 0.1667, 0.9991], ["Si", 0.5019, 0.5012, 0.0009], ["Si", 0.6654, 0.8337, 0.9992], ["Si", 0.5004, 0.0034, 0.0002], ["Si", 0.6706, 0.3377, 0.9999], ["Si", 0.8375, 0.6716, 0.0006], ["Si", 0.8348, 0.1714, 0.9981], ["C", 0.1673, 0.6699, 0.0126], ["C", 0.3342, 0.0021, 0.0134], ["C", 0.169, 0.1703, 0.0132], ["C", 0.3341, 0.5027, 0.0123], ["C", 0.4994, 0.8342, 0.0126], ["C", 0.5015, 0.335, 0.013], ["C", 0.6676, 0.6688, 0.0131], ["C", 0.8306, 0.0023, 0.0124], ["C", 0.6689, 0.1697, 0.0126], ["C", 0.8361, 0.5035, 0.0133], ["C", 0.0015, 0.8368, 0.0143], ["C", 0.0014, 0.3354, 0.0126], ["Si", 0.1668, 0.6672, 0.0525], ["Si", 0.3334, 0.0004, 0.0527], ["Si", 0.1674, 0.1676, 0.0526], ["Si", 0.3331, 0.5004, 0.0525], ["Si", 0.4998, 0.8333, 0.0525], ["Si", 0.5002, 0.3334, 0.0526], ["Si", 0.6669, 0.6672, 0.0527], ["Si", 0.8323, 0.0006, 0.0524], ["Si", 0.6674, 0.1673, 0.0524], ["Si", 0.8339, 0.5005, 0.0527], ["Si", 0.0004, 0.8338, 0.0532], ["Si", 1.0, 0.3333, 0.0523], ["C", 0.1667, 0.5, 0.0658], ["C", 0.3333, 0.8333, 0.0658], ["C", 0.1667, 1.0, 0.0658], ["C", 0.3333, 0.3333, 0.0658], ["C", 0.5, 0.6667, 0.0658], ["C", 0.5, 0.1667, 0.0658], ["C", 0.6667, 0.5, 0.0658], ["C", 0.8333, 0.8333, 0.0658], ["C", 0.6667, 1.0, 0.0658], ["C", 0.8333, 0.3333, 0.0658], ["C", 0.0, 0.6667, 0.0658], ["C", 0.0, 0.1667, 0.0658], ["Si", 0.1667, 0.5, 0.1055], ["Si", 0.3333, 0.8333, 0.1055], ["Si", 0.1667, 1.0, 0.1055], ["Si", 0.3333, 0.3333, 0.1055], ["Si", 0.5, 0.6667, 0.1055], ["Si", 0.5, 0.1667, 0.1055], ["Si", 0.6667, 0.5, 0.1055], ["Si", 0.8333, 0.8333, 0.1055], ["Si", 0.6667, 1.0, 0.1055], ["Si", 0.8333, 0.3333, 0.1055], ["Si", 0.0, 0.6667, 0.1055], ["Si", 0.0, 0.1667, 0.1055], ["C", 0.1667, 0.6667, 0.1187], ["C", 0.3333, 0.0, 0.1187], ["C", 0.1667, 0.1667, 0.1187], ["C", 0.3333, 0.5, 0.1187], ["C", 0.5, 0.8333, 0.1187], ["C", 0.5, 0.3333, 0.1187], ["C", 0.6667, 0.6667, 0.1187], ["C", 0.8333, 0.0, 0.1187], ["C", 0.6667, 0.1667, 0.1187], ["C", 0.8333, 0.5, 0.1187], ["C", 0.0, 0.8333, 0.1187], ["C", 0.0, 0.3333, 0.1187], ["Si", 0.1667, 0.6667, 0.1583], ["Si", 0.3333, 0.0, 0.1583], ["Si", 0.1667, 0.1667, 0.1583], ["Si", 0.3333, 0.5, 0.1583], ["Si", 0.5, 0.8333, 0.1583], ["Si", 0.5, 0.3333, 0.1583], ["Si", 0.6667, 0.6667, 0.1583], ["Si", 0.8333, 0.0, 0.1583], ["Si", 0.6667, 0.1667, 0.1583], ["Si", 0.8333, 0.5, 0.1583], ["Si", 0.0, 0.8333, 0.1583], ["Si", 0.0, 0.3333, 0.1583], ["C", 1.0, 0.5, 0.1713], ["C", 0.1667, 0.8333, 0.1713], ["C", 0.0, 0.0, 0.1713], ["C", 0.1667, 0.3333, 0.1713], ["C", 0.3333, 0.6667, 0.1713], ["C", 0.3333, 0.1667, 0.1713], ["C", 0.5, 0.5, 0.1713], ["C", 0.6667, 0.8333, 0.1713], ["C", 0.5, 1.0, 0.1713], ["C", 0.6667, 0.3333, 0.1713], ["C", 0.8333, 0.6667, 0.1713], ["C", 0.8333, 0.1667, 0.1713], ["Si", 1.0, 0.5, 0.211], ["Si", 0.1667, 0.8333, 0.211], ["Si", 0.0, 0.0, 0.211], ["Si", 0.1667, 0.3333, 0.211], ["Si", 0.3333, 0.6667, 0.211], ["Si", 0.3333, 0.1667, 0.211], ["Si", 0.5, 0.5, 0.211], ["Si", 0.6667, 0.8333, 0.211], ["Si", 0.5, 1.0, 0.211], ["Si", 0.6667, 0.3333, 0.211], ["Si", 0.8333, 0.6667, 0.211], ["Si", 0.8333, 0.1667, 0.211], ["C", 0.1667, 0.6667, 0.2242], ["C", 0.3333, 0.0, 0.2242], ["C", 0.1667, 0.1667, 0.2242], ["C", 0.3333, 0.5, 0.2242], ["C", 0.5, 0.8333, 0.2242], ["C", 0.5, 0.3333, 0.2242], ["C", 0.6667, 0.6667, 0.2242], ["C", 0.8333, 0.0, 0.2242], ["C", 0.6667, 0.1667, 0.2242], ["C", 0.8333, 0.5, 0.2242], ["C", 0.0, 0.8333, 0.2242], ["C", 0.0, 0.3333, 0.2242], ["H", 0.1667, 0.6667, 0.2466], ["H", 0.3333, 0.0, 0.2466], ["H", 0.1667, 0.1667, 0.2466], ["H", 0.3333, 0.5, 0.2466], ["H", 0.5, 0.8333, 0.2466], ["H", 0.5, 0.3333, 0.2466], ["H", 0.6667, 0.6667, 0.2466], ["H", 0.8333, 0.0, 0.2466], ["H", 0.6667, 0.1667, 0.2466], ["H", 0.8333, 0.5, 0.2466], ["H", 0.0, 0.8333, 0.2466], ["H", 0.0, 0.3333, 0.2466], ["Zn", 0.5275, 0.9907, 0.6861], ["Zn", 0.0215, 0.4439, 0.7986], ["Zn", 0.5892, 0.9406, 0.7909], ["O", 0.0397, 0.924, 0.7128], ["Zn", 0.0037, 0.1645, 0.946], ["O", 0.546, 0.2064, 0.6624], ["O", 0.4063, 0.4959, 0.8258], ["O", 0.8361, 0.1704, 0.6093], ["O", 0.9989, 0.3022, 0.7194], ["Zn", 0.242, 0.0456, 0.8387], ["O", 0.5814, 0.4049, 0.8558], ["Zn", 0.7659, 0.4957, 0.7611], ["Zn", 0.5446, 0.1698, 0.7318], ["Zn", 0.6709, 0.6726, 0.6279], ["O", 0.1613, 0.0063, 0.6598], ["O", 0.6867, 0.1322, 0.7118], ["O", 0.8772, 0.418, 0.9041], ["O", 0.2107, 0.5851, 0.8096], ["Zn", 0.02, 0.4808, 0.7357], ["O", 0.0394, 0.2887, 0.8588], ["O", 0.0923, 0.2917, 0.8002], ["Zn", 0.5037, 0.3338, 0.9473], ["Zn", 0.9053, 0.8623, 0.7452], ["Zn", 0.4966, 0.4291, 0.7227], ["O", 0.0168, 0.0616, 0.9139], ["Zn", 0.1722, 0.1776, 0.7902], ["O", 0.8382, 0.6721, 0.6083], ["Zn", 0.1822, 0.1615, 0.6305], ["O", 0.5083, 0.2395, 0.9151], ["O", 0.265, 0.8932, 0.7634], ["Zn", 0.218, 0.0746, 0.7352], ["Zn", 0.5476, 0.2362, 0.8768], ["Zn", 0.6767, 0.6718, 0.6795], ["O", 0.1712, 0.3372, 0.9644], ["O", 0.8467, 0.1865, 0.9634], ["Zn", 0.6417, 0.1574, 0.6313], ["Zn", 0.3274, 0.4925, 0.9445], ["O", 0.4588, 0.8143, 0.7135], ["O", 0.1222, 0.8451, 0.8212], ["O", 0.1329, 0.645, 0.7148], ["O", 0.6014, 0.6274, 0.7161], ["O", 0.652, 0.8188, 0.9644], ["Zn", 0.3983, 0.0429, 0.7888], ["O", 0.502, 0.5001, 0.9654], ["O", 0.3032, 0.2842, 0.7244], ["Zn", 0.8771, 0.3264, 0.8685], ["Zn", 0.3553, 0.1574, 0.6752], ["O", 0.4379, 0.894, 0.9118], ["O", 0.3502, 0.8372, 0.6626], ["Zn", 0.6937, 0.3709, 0.6843], ["O", 0.8797, 0.3975, 0.8288], ["O", 0.166, 0.3369, 0.6105], ["Y", 0.5231, 0.9504, 0.8612], ["O", 0.4317, 0.5607, 0.9105], ["Zn", 0.3439, 0.5, 0.6347], ["Zn", 0.3385, 0.7934, 0.7445], ["Zn", 0.2041, 0.7201, 0.6313], ["O", 0.3387, 0.1734, 0.8068], ["Zn", 0.8494, 0.52, 0.6339], ["Zn", 0.381, 0.6721, 0.8879], ["O", 0.3487, 0.1857, 0.6086], ["Zn", 0.4502, 0.0673, 0.9341], ["O", 0.343, 0.1661, 0.9654], ["Zn", 0.8256, 0.9986, 0.6336], ["O", 0.3326, 0.6672, 0.6097], ["Zn", 0.9629, 0.8361, 0.8427], ["O", 0.7821, 0.9416, 0.7446], ["O", 0.0864, 0.7452, 0.9127], ["Zn", 0.8304, 0.1819, 0.6824], ["Zn", 0.0401, 0.1356, 0.879], ["Zn", 0.5111, 0.8437, 0.6334], ["Zn", 0.9804, 0.9821, 0.6802], ["O", 0.4436, 0.9314, 0.8175], ["O", 0.6757, 0.022, 0.6563], ["Y", 0.6148, 0.6075, 0.8773], ["O", 0.6857, 0.5127, 0.6578], ["O", 0.8411, 0.6594, 0.8587], ["Zn", 0.9948, 0.3351, 0.6304], ["Zn", 0.3781, 0.6827, 0.6825], ["O", 0.5764, 0.7782, 0.8663], ["Y", 0.8199, 0.1556, 0.7495], ["O", 0.6704, 0.8383, 0.6078], ["O", 0.5133, 0.6726, 0.6553], ["O", 0.8712, 0.3685, 0.6635], ["O", 0.5904, 0.1218, 0.7689], ["O", 0.0346, 0.6841, 0.6571], ["Zn", 0.8349, 0.3545, 0.9423], ["Zn", 0.9386, 0.1446, 0.8248], ["Zn", 0.0443, 0.5309, 0.6791], ["O", 0.9987, 0.006, 0.9681], ["Zn", 0.2025, 0.4167, 0.8343], ["Zn", 0.2525, 0.864, 0.8909], ["O", 0.1585, 0.8384, 0.6077], ["Zn", 0.6701, 0.661, 0.9459], ["O", 0.3634, 0.0553, 0.7103], ["O", 0.8418, 0.6856, 0.9667], ["O", 0.3296, 0.3174, 0.6586], ["O", 0.1583, 0.8417, 0.9659], ["O", 0.8954, 0.6979, 0.7639], ["O", 0.5039, 0.9935, 0.6082], ["Zn", 0.5987, 0.7831, 0.7351], ["Y", 0.9903, 0.8601, 0.936], ["Zn", 0.0777, 0.8266, 0.7808], ["O", 0.5018, 0.9968, 0.9662], ["O", 0.6765, 0.3388, 0.6093], ["O", 0.325, 0.6665, 0.9636], ["O", 0.6812, 0.1679, 0.8663], ["O", 0.7765, 0.0993, 0.8013], ["O", 0.9899, 0.1601, 0.6648], ["Y", 0.1755, 0.8455, 0.6903], ["O", 0.0027, 0.5049, 0.9651], ["Zn", 0.5132, 0.3441, 0.6334], ["O", 0.662, 0.4125, 0.7972], ["Zn", 0.1473, 0.676, 0.9461], ["Zn", 0.4852, 0.3699, 0.8183], ["Zn", 0.2432, 0.7596, 0.8269], ["Zn", 0.405, 0.6214, 0.7987], ["Zn", 0.7718, 0.4968, 0.833], ["O", 0.2082, 0.5054, 0.6675], ["Zn", 0.5065, 0.8421, 0.9445], ["O", 0.004, 0.504, 0.6097], ["O", 0.3537, 0.0386, 0.8687], ["Zn", 0.7211, 0.259, 0.8013], ["O", 0.677, 0.3445, 0.9658], ["O", 0.037, 0.0383, 0.8432], ["O", 0.7771, 0.6884, 0.9121], ["Zn", 0.8956, 0.5993, 0.8957], ["O", 0.001, 0.0075, 0.6094], ["O", 0.6526, 0.3832, 0.7257], ["O", 0.0877, 0.0159, 0.7672], ["Y", 0.1745, 0.3161, 0.6919], ["O", 0.2787, 0.7329, 0.8659], ["O", 0.8943, 0.3966, 0.7664], ["O", 0.5031, 0.5019, 0.6086], ["O", 0.8335, 0.833, 0.6565], ["Zn", 0.0071, 0.8394, 0.6324], ["O", 0.4808, 0.7594, 0.7705]]}, "structure_after_r2scan": {"lattice_angstrom": [[9.228, 5.328, 0.0], [-9.228, 5.328, 0.0], [0.0, 0.0, 47.732]], "sites_fractional": [["Si", 0.0006, 0.5002, 0.5745], ["Si", 0.1655, 0.834, 0.5738], ["Si", 0.9991, 0.9994, 0.5745], ["Si", 0.166, 0.3317, 0.5752], ["Si", 0.3323, 0.6648, 0.5745], ["Si", 0.3363, 0.1668, 0.5747], ["Si", 0.4995, 0.4967, 0.5739], ["Si", 0.6659, 0.8331, 0.5732], ["Si", 0.4981, 0.9962, 0.5743], ["Si", 0.6679, 0.3319, 0.5746], ["Si", 0.834, 0.6655, 0.5736], ["Si", 0.832, 0.1648, 0.5744], ["C", 0.1667, 0.6663, 0.5613], ["C", 0.3333, 0.9995, 0.5611], ["C", 0.167, 0.1661, 0.5619], ["C", 0.3323, 0.4977, 0.5617], ["C", 0.4983, 0.8303, 0.5608], ["C", 0.502, 0.3326, 0.561], ["C", 0.6662, 0.6652, 0.5611], ["C", 0.8335, 0.9999, 0.5611], ["C", 0.6661, 0.1649, 0.5613], ["C", 0.834, 0.4989, 0.5612], ["C", 0.9988, 0.8335, 0.5609], ["C", 0.0001, 0.3324, 0.5618], ["Si", 0.1667, 0.6666, 0.5216], ["Si", 0.3334, 0.0, 0.5216], ["Si", 0.1667, 0.1665, 0.5219], ["Si", 0.3329, 0.4994, 0.5217], ["Si", 0.4993, 0.8326, 0.5214], ["Si", 0.5005, 0.333, 0.5215], ["Si", 0.6665, 0.6662, 0.5214], ["Si", 0.8335, 0.0001, 0.5214], ["Si", 0.6664, 0.1664, 0.5217], ["Si", 0.8334, 0.4996, 0.5215], ["Si", 0.9997, 0.8336, 0.5214], ["Si", 0.0001, 0.3331, 0.5218], ["C", 0.1667, 0.5, 0.5083], ["C", 0.3333, 0.8333, 0.5083], ["C", 0.1667, 1.0, 0.5083], ["C", 0.3333, 0.3333, 0.5083], ["C", 0.5, 0.6667, 0.5083], ["C", 0.5, 0.1667, 0.5083], ["C", 0.6667, 0.5, 0.5083], ["C", 0.8333, 0.8333, 0.5083], ["C", 0.6667, 1.0, 0.5083], ["C", 0.8333, 0.3333, 0.5083], ["C", 0.0, 0.6667, 0.5083], ["C", 0.0, 0.1667, 0.5083], ["Si", 0.1667, 0.5, 0.4686], ["Si", 0.3333, 0.8333, 0.4686], ["Si", 0.1667, 1.0, 0.4686], ["Si", 0.3333, 0.3333, 0.4686], ["Si", 0.5, 0.6667, 0.4686], ["Si", 0.5, 0.1667, 0.4686], ["Si", 0.6667, 0.5, 0.4686], ["Si", 0.8333, 0.8333, 0.4686], ["Si", 0.6667, 1.0, 0.4686], ["Si", 0.8333, 0.3333, 0.4686], ["Si", 0.0, 0.6667, 0.4686], ["Si", 0.0, 0.1667, 0.4686], ["C", 0.1667, 0.6667, 0.4554], ["C", 0.3333, 0.0, 0.4554], ["C", 0.1667, 0.1667, 0.4554], ["C", 0.3333, 0.5, 0.4554], ["C", 0.5, 0.8333, 0.4554], ["C", 0.5, 0.3333, 0.4554], ["C", 0.6667, 0.6667, 0.4554], ["C", 0.8333, 0.0, 0.4554], ["C", 0.6667, 0.1667, 0.4554], ["C", 0.8333, 0.5, 0.4554], ["C", 0.0, 0.8333, 0.4554], ["C", 0.0, 0.3333, 0.4554], ["Si", 0.1667, 0.6667, 0.4159], ["Si", 0.3333, 0.0, 0.4159], ["Si", 0.1667, 0.1667, 0.4159], ["Si", 0.3333, 0.5, 0.4159], ["Si", 0.5, 0.8333, 0.4159], ["Si", 0.5, 0.3333, 0.4159], ["Si", 0.6667, 0.6667, 0.4159], ["Si", 0.8333, 0.0, 0.4159], ["Si", 0.6667, 0.1667, 0.4159], ["Si", 0.8333, 0.5, 0.4159], ["Si", 0.0, 0.8333, 0.4159], ["Si", 0.0, 0.3333, 0.4159], ["C", 1.0, 0.5, 0.4028], ["C", 0.1667, 0.8333, 0.4028], ["C", 0.0, 0.0, 0.4028], ["C", 0.1667, 0.3333, 0.4028], ["C", 0.3333, 0.6667, 0.4028], ["C", 0.3333, 0.1667, 0.4028], ["C", 0.5, 0.5, 0.4028], ["C", 0.6667, 0.8333, 0.4028], ["C", 0.5, 1.0, 0.4028], ["C", 0.6667, 0.3333, 0.4028], ["C", 0.8333, 0.6667, 0.4028], ["C", 0.8333, 0.1667, 0.4028], ["Si", 1.0, 0.5, 0.3631], ["Si", 0.1667, 0.8333, 0.3631], ["Si", 0.0, 0.0, 0.3631], ["Si", 0.1667, 0.3333, 0.3631], ["Si", 0.3333, 0.6667, 0.3631], ["Si", 0.3333, 0.1667, 0.3631], ["Si", 0.5, 0.5, 0.3631], ["Si", 0.6667, 0.8333, 0.3631], ["Si", 0.5, 1.0, 0.3631], ["Si", 0.6667, 0.3333, 0.3631], ["Si", 0.8333, 0.6667, 0.3631], ["Si", 0.8333, 0.1667, 0.3631], ["C", 0.1667, 0.6667, 0.3499], ["C", 0.3333, 0.0, 0.3499], ["C", 0.1667, 0.1667, 0.3499], ["C", 0.3333, 0.5, 0.3499], ["C", 0.5, 0.8333, 0.3499], ["C", 0.5, 0.3333, 0.3499], ["C", 0.6667, 0.6667, 0.3499], ["C", 0.8333, 0.0, 0.3499], ["C", 0.6667, 0.1667, 0.3499], ["C", 0.8333, 0.5, 0.3499], ["C", 0.0, 0.8333, 0.3499], ["C", 0.0, 0.3333, 0.3499], ["H", 0.1667, 0.6667, 0.3275], ["H", 0.3333, 0.0, 0.3275], ["H", 0.1667, 0.1667, 0.3275], ["H", 0.3333, 0.5, 0.3275], ["H", 0.5, 0.8333, 0.3275], ["H", 0.5, 0.3333, 0.3275], ["H", 0.6667, 0.6667, 0.3275], ["H", 0.8333, 0.0, 0.3275], ["H", 0.6667, 0.1667, 0.3275], ["H", 0.8333, 0.5, 0.3275], ["H", 0.0, 0.8333, 0.3275], ["H", 0.0, 0.3333, 0.3275], ["Si", 0.9988, 0.5001, 0.9994], ["Si", 0.1682, 0.8392, 0.9997], ["Si", 0.9991, 0.9997, 0.0015], ["Si", 0.1649, 0.3321, 0.9995], ["Si", 0.3307, 0.6663, 0.9991], ["Si", 0.3314, 0.1667, 0.0008], ["Si", 0.5, 0.498, 0.0007], ["Si", 0.6641, 0.8316, 0.9989], ["Si", 0.4995, 0.0009, 0.0001], ["Si", 0.6681, 0.3351, 0.9997], ["Si", 0.8359, 0.6689, 0.0006], ["Si", 0.8336, 0.1686, 0.9984], ["C", 0.1662, 0.6688, 0.0121], ["C", 0.3338, 0.0013, 0.0135], ["C", 0.1656, 0.1679, 0.0137], ["C", 0.3328, 0.5003, 0.0121], ["C", 0.4984, 0.8323, 0.0124], ["C", 0.5005, 0.3335, 0.0133], ["C", 0.6662, 0.6666, 0.0128], ["C", 0.8301, 0.9998, 0.0123], ["C", 0.6675, 0.1675, 0.0124], ["C", 0.8339, 0.5009, 0.0131], ["C", 0.0015, 0.8343, 0.0138], ["C", 0.9997, 0.3339, 0.0126], ["Si", 0.1665, 0.6671, 0.0523], ["Si", 0.3332, 1.0, 0.0528], ["Si", 0.1664, 0.1671, 0.0529], ["Si", 0.333, 0.5, 0.0524], ["Si", 0.4997, 0.8329, 0.0524], ["Si", 0.5004, 0.3334, 0.0528], ["Si", 0.6666, 0.6667, 0.0526], ["Si", 0.8321, 0.0, 0.0523], ["Si", 0.6672, 0.1669, 0.0523], ["Si", 0.8335, 0.5, 0.0526], ["Si", 0.0006, 0.8333, 0.053], ["Si", 0.9996, 0.333, 0.0523], ["C", 0.1667, 0.5, 0.0658], ["C", 0.3333, 0.8333, 0.0658], ["C", 0.1667, 1.0, 0.0658], ["C", 0.3333, 0.3333, 0.0658], ["C", 0.5, 0.6667, 0.0658], ["C", 0.5, 0.1667, 0.0658], ["C", 0.6667, 0.5, 0.0658], ["C", 0.8333, 0.8333, 0.0658], ["C", 0.6667, 1.0, 0.0658], ["C", 0.8333, 0.3333, 0.0658], ["C", 0.0, 0.6667, 0.0658], ["C", 0.0, 0.1667, 0.0658], ["Si", 0.1667, 0.5, 0.1055], ["Si", 0.3333, 0.8333, 0.1055], ["Si", 0.1667, 1.0, 0.1055], ["Si", 0.3333, 0.3333, 0.1055], ["Si", 0.5, 0.6667, 0.1055], ["Si", 0.5, 0.1667, 0.1055], ["Si", 0.6667, 0.5, 0.1055], ["Si", 0.8333, 0.8333, 0.1055], ["Si", 0.6667, 1.0, 0.1055], ["Si", 0.8333, 0.3333, 0.1055], ["Si", 0.0, 0.6667, 0.1055], ["Si", 0.0, 0.1667, 0.1055], ["C", 0.1667, 0.6667, 0.1187], ["C", 0.3333, 0.0, 0.1187], ["C", 0.1667, 0.1667, 0.1187], ["C", 0.3333, 0.5, 0.1187], ["C", 0.5, 0.8333, 0.1187], ["C", 0.5, 0.3333, 0.1187], ["C", 0.6667, 0.6667, 0.1187], ["C", 0.8333, 0.0, 0.1187], ["C", 0.6667, 0.1667, 0.1187], ["C", 0.8333, 0.5, 0.1187], ["C", 0.0, 0.8333, 0.1187], ["C", 0.0, 0.3333, 0.1187], ["Si", 0.1667, 0.6667, 0.1583], ["Si", 0.3333, 0.0, 0.1583], ["Si", 0.1667, 0.1667, 0.1583], ["Si", 0.3333, 0.5, 0.1583], ["Si", 0.5, 0.8333, 0.1583], ["Si", 0.5, 0.3333, 0.1583], ["Si", 0.6667, 0.6667, 0.1583], ["Si", 0.8333, 0.0, 0.1583], ["Si", 0.6667, 0.1667, 0.1583], ["Si", 0.8333, 0.5, 0.1583], ["Si", 0.0, 0.8333, 0.1583], ["Si", 0.0, 0.3333, 0.1583], ["C", 1.0, 0.5, 0.1713], ["C", 0.1667, 0.8333, 0.1713], ["C", 0.0, 0.0, 0.1713], ["C", 0.1667, 0.3333, 0.1713], ["C", 0.3333, 0.6667, 0.1713], ["C", 0.3333, 0.1667, 0.1713], ["C", 0.5, 0.5, 0.1713], ["C", 0.6667, 0.8333, 0.1713], ["C", 0.5, 1.0, 0.1713], ["C", 0.6667, 0.3333, 0.1713], ["C", 0.8333, 0.6667, 0.1713], ["C", 0.8333, 0.1667, 0.1713], ["Si", 1.0, 0.5, 0.211], ["Si", 0.1667, 0.8333, 0.211], ["Si", 0.0, 0.0, 0.211], ["Si", 0.1667, 0.3333, 0.211], ["Si", 0.3333, 0.6667, 0.211], ["Si", 0.3333, 0.1667, 0.211], ["Si", 0.5, 0.5, 0.211], ["Si", 0.6667, 0.8333, 0.211], ["Si", 0.5, 1.0, 0.211], ["Si", 0.6667, 0.3333, 0.211], ["Si", 0.8333, 0.6667, 0.211], ["Si", 0.8333, 0.1667, 0.211], ["C", 0.1667, 0.6667, 0.2242], ["C", 0.3333, 0.0, 0.2242], ["C", 0.1667, 0.1667, 0.2242], ["C", 0.3333, 0.5, 0.2242], ["C", 0.5, 0.8333, 0.2242], ["C", 0.5, 0.3333, 0.2242], ["C", 0.6667, 0.6667, 0.2242], ["C", 0.8333, 0.0, 0.2242], ["C", 0.6667, 0.1667, 0.2242], ["C", 0.8333, 0.5, 0.2242], ["C", 0.0, 0.8333, 0.2242], ["C", 0.0, 0.3333, 0.2242], ["H", 0.1667, 0.6667, 0.2466], ["H", 0.3333, 0.0, 0.2466], ["H", 0.1667, 0.1667, 0.2466], ["H", 0.3333, 0.5, 0.2466], ["H", 0.5, 0.8333, 0.2466], ["H", 0.5, 0.3333, 0.2466], ["H", 0.6667, 0.6667, 0.2466], ["H", 0.8333, 0.0, 0.2466], ["H", 0.6667, 0.1667, 0.2466], ["H", 0.8333, 0.5, 0.2466], ["H", 0.0, 0.8333, 0.2466], ["H", 0.0, 0.3333, 0.2466], ["Zn", 0.5195, 0.9739, 0.6853], ["Zn", 0.9973, 0.4103, 0.7984], ["Zn", 0.5675, 0.9061, 0.79], ["O", 0.026, 0.8901, 0.7129], ["Zn", 0.0008, 0.1565, 0.9465], ["O", 0.5404, 0.1826, 0.6627], ["O", 0.3803, 0.4593, 0.8244], ["O", 0.8323, 0.1634, 0.6093], ["O", 0.9884, 0.2721, 0.7201], ["Zn", 0.2175, 0.0122, 0.8378], ["O", 0.5542, 0.3683, 0.8571], ["Zn", 0.7476, 0.4635, 0.7623], ["Zn", 0.5322, 0.1423, 0.7317], ["Zn", 0.6659, 0.6684, 0.6268], ["O", 0.1505, 0.9822, 0.6598], ["O", 0.6788, 0.1113, 0.7119], ["O", 0.8604, 0.3935, 0.9041], ["O", 0.1871, 0.5521, 0.8088], ["Zn", 0.0053, 0.4491, 0.7354], ["O", 0.0153, 0.2551, 0.8576], ["O", 0.0686, 0.2581, 0.7989], ["Zn", 0.4999, 0.3215, 0.9462], ["Zn", 0.8879, 0.8313, 0.7448], ["Zn", 0.4794, 0.3972, 0.7236], ["O", 0.0035, 0.0482, 0.9141], ["Zn", 0.1571, 0.1531, 0.788], ["O", 0.8332, 0.6637, 0.6083], ["Zn", 0.1766, 0.147, 0.6307], ["O", 0.4528, 0.1882, 0.9169], ["O", 0.2458, 0.868, 0.7618], ["Zn", 0.2041, 0.0403, 0.7354], ["Zn", 0.5133, 0.1966, 0.8795], ["Zn", 0.6607, 0.6429, 0.6785], ["O", 0.165, 0.3309, 0.9646], ["O", 0.843, 0.1789, 0.9636], ["Zn", 0.6423, 0.1479, 0.6309], ["Zn", 0.3236, 0.4842, 0.9449], ["O", 0.444, 0.7953, 0.713], ["O", 0.1004, 0.8114, 0.8206], ["O", 0.1196, 0.6182, 0.7156], ["O", 0.5674, 0.5929, 0.714], ["O", 0.649, 0.8153, 0.964], ["Zn", 0.3777, 0.0107, 0.7887], ["O", 0.4984, 0.491, 0.9651], ["O", 0.285, 0.2532, 0.7269], ["Zn", 0.8528, 0.2925, 0.869], ["Zn", 0.3471, 0.1292, 0.6733], ["O", 0.4178, 0.843, 0.9097], ["O", 0.3421, 0.8181, 0.662], ["Zn", 0.6839, 0.3463, 0.6849], ["O", 0.8548, 0.3588, 0.8285], ["O", 0.1626, 0.331, 0.6108], ["Y", 0.5042, 0.9188, 0.8606], ["O", 0.4132, 0.5267, 0.9094], ["Zn", 0.3368, 0.4879, 0.6339], ["Zn", 0.3187, 0.7635, 0.7438], ["Zn", 0.1951, 0.7069, 0.6303], ["O", 0.3163, 0.1408, 0.8061], ["Zn", 0.8422, 0.5091, 0.6337], ["Zn", 0.3694, 0.6523, 0.8894], ["O", 0.3448, 0.1789, 0.6087], ["Zn", 0.367, 0.034, 0.9437], ["O", 0.3325, 0.1678, 0.967], ["Zn", 0.8235, 0.9888, 0.6338], ["O", 0.3293, 0.6603, 0.6094], ["Zn", 0.941, 0.7976, 0.8425], ["O", 0.7642, 0.9097, 0.7425], ["O", 0.0713, 0.7272, 0.9134], ["Zn", 0.8245, 0.1605, 0.6827], ["Zn", 0.021, 0.1067, 0.8783], ["Zn", 0.5034, 0.8333, 0.6325], ["Zn", 0.9679, 0.9532, 0.681], ["O", 0.4229, 0.8969, 0.8167], ["O", 0.6702, 0.0056, 0.656], ["Y", 0.5939, 0.5779, 0.8777], ["O", 0.6783, 0.4878, 0.6588], ["O", 0.8191, 0.6226, 0.859], ["Zn", 0.9897, 0.3301, 0.6291], ["Zn", 0.3726, 0.6644, 0.6818], ["O", 0.5597, 0.748, 0.8648], ["Y", 0.8073, 0.1248, 0.7496], ["O", 0.6675, 0.8344, 0.6077], ["O", 0.5053, 0.6557, 0.6543], ["O", 0.8677, 0.346, 0.663], ["O", 0.5708, 0.0886, 0.7688], ["O", 0.0267, 0.6614, 0.6571], ["Zn", 0.8305, 0.3411, 0.9432], ["Zn", 0.9196, 0.1084, 0.8238], ["Zn", 0.0393, 0.5092, 0.6787], ["O", 0.9983, 0.9981, 0.9678], ["Zn", 0.1784, 0.3847, 0.8336], ["Zn", 0.2381, 0.8348, 0.891], ["O", 0.1545, 0.8312, 0.6077], ["Zn", 0.6648, 0.653, 0.9467], ["O", 0.3527, 0.0318, 0.7095], ["O", 0.8403, 0.6814, 0.9665], ["O", 0.3228, 0.2937, 0.6594], ["O", 0.1718, 0.8505, 0.9645], ["O", 0.8731, 0.6666, 0.7644], ["O", 0.5, 0.9875, 0.6081], ["Zn", 0.5785, 0.7534, 0.7339], ["Y", 0.9777, 0.8485, 0.9351], ["Zn", 0.0588, 0.7959, 0.7802], ["O", 0.4939, 0.9932, 0.9659], ["O", 0.6734, 0.3318, 0.6094], ["O", 0.3227, 0.661, 0.9635], ["O", 0.6547, 0.1394, 0.8668], ["O", 0.7564, 0.0621, 0.8005], ["O", 0.9814, 0.132, 0.6664], ["Y", 0.1658, 0.8199, 0.6903], ["O", 0.9983, 0.5014, 0.9649], ["Zn", 0.5082, 0.333, 0.6334], ["O", 0.6389, 0.3755, 0.7979], ["Zn", 0.1478, 0.6701, 0.9463], ["Zn", 0.4625, 0.3353, 0.819], ["Zn", 0.2221, 0.726, 0.827], ["Zn", 0.3806, 0.5874, 0.7977], ["Zn", 0.7434, 0.4528, 0.8348], ["O", 0.2034, 0.4824, 0.6687], ["Zn", 0.5064, 0.8455, 0.9442], ["O", 0.0012, 0.5, 0.6094], ["O", 0.3304, 0.0043, 0.8675], ["Zn", 0.6982, 0.2215, 0.8013], ["O", 0.6718, 0.3406, 0.9653], ["O", 0.0121, 0.0007, 0.8435], ["O", 0.7627, 0.6701, 0.912], ["Zn", 0.8801, 0.5768, 0.897], ["O", 0.9967, 0.0006, 0.6096], ["O", 0.6378, 0.3566, 0.7259], ["O", 0.0673, 0.9844, 0.7669], ["Y", 0.1674, 0.2905, 0.6925], ["O", 0.2581, 0.7008, 0.8654], ["O", 0.8742, 0.3648, 0.7657], ["O", 0.5004, 0.4942, 0.6086], ["O", 0.8219, 0.8104, 0.6564], ["Zn", 0.0006, 0.8275, 0.6319], ["O", 0.4582, 0.7249, 0.7694]]}, "definitions": "The barrier for holes is the channel's valence edge less the insulator's, and that for electrons is the insulator's conduction edge less the channel's. By our own rule, the glass's valence edge passes over one filled level for every 20 anions, which in oxides usually puts it 0.2 to 0.7 eV under the highest, and with nitrogen can put it further. Its conduction edge passes over up to as many empty levels that are spread over fewer than ten atoms.", "run_times": ["r²SCAN and HSE06 on the channel's crystal (8 atoms): 8 s on 16 vCPUs (Intel Xeon).", "melt, quench and vibrations of the glass with PET-MAD, 6 runs (131 atoms): 2,338 to 2,551 s each on 4 vCPUs (AMD EPYC).", "r²SCAN relaxation of the glass in the DFT code, 6 runs (131 atoms): 335 to 768 s each on 16 vCPUs (Intel Xeon).", "levels of the glass in the DFT code, once with HSE06 and twice with dielectric-dependent PBE0, 6 runs (131 atoms): 613 to 1,417 s each on 16 vCPUs (AMD EPYC, Intel Xeon).", "melt and quench of the insulator on the channel with PET-MAD, 10 runs (305 atoms): 718 to 2,008 s each on 16 vCPUs (AMD EPYC, Intel Xeon).", "r²SCAN relaxation of the stack in the DFT code, 10 runs (401 atoms): 384 to 842 s each on 16 vCPUs (Intel Xeon)."]}